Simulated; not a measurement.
{"formula": "Ca3Pd3Ge", "space_group": "Cmcm", "property": "electric field gradients and quadrupole couplings", "method": {"name": "r²SCAN", "program": "our DFT code", "known_error": "In our tests on 74 crystals, 83 quadrupole couplings of various elements lay typically 10% from the measured ones, and within 25% four times in five, though small ones can be far off."}, "notes": ["The gradients are for atoms at rest. Vzz is the tensor's principal value of largest size. A coupling is the size of eQVzz/h, for the isotope's tabulated quadrupole moment Q (Stone, IAEA, INDC(NDS)-0833, 2021). A site's number counts its element's sites in the structure's order."], "caution": "Some of these results are doubtful; see the notes after them.", "values": {"sites": {"Ca1": {"Vzz_1e21_V_per_m2": 0.48, "asymmetry": 0.92, "Vzz_axis": "along b (towards a neighbouring Pd)", "isotope": "43Ca", "quadrupole_coupling_size_MHz": 0.47, "highest_NQR_line_MHz": 0.092}, "Ca2": {"Vzz_1e21_V_per_m2": 2.45, "asymmetry": 0.62, "Vzz_axis": "at 60° to its shortest bond (to Pd)", "isotope": "43Ca", "quadrupole_coupling_size_MHz": 2.41, "highest_NQR_line_MHz": 0.496}, "Pd1": {"Vzz_1e21_V_per_m2": -9.84, "asymmetry": 0.91, "isotope": "105Pd", "quadrupole_coupling_size_MHz": 157, "highest_NQR_line_MHz": 42.2}, "Pd2": {"Vzz_1e21_V_per_m2": 9.07, "asymmetry": 0.73, "isotope": "105Pd", "quadrupole_coupling_size_MHz": 145, "highest_NQR_line_MHz": 40.0}, "Ge": {"Vzz_1e21_V_per_m2": 3.75, "asymmetry": 0.39, "isotope": "73Ge", "quadrupole_coupling_size_MHz": 17.8, "highest_NQR_line_MHz": 2.93}}}, "structure": {"cell": {"a": 4.174, "b": 10.629, "c": 13.948}, "sites": [["Ca", "4c", 0, 0.0055, 0.25], ["Ca", "8f", 0, 0.2859, 0.103], ["Pd", "4c", 0, 0.7133, 0.25], ["Pd", "8f", 0, 0.4276, 0.5868], ["Ge", "4a", 0, 0, 0]], "relaxed_in": "r²SCAN", "starting_structure": "a calculated one from the Alexandria database"}, "ground_state": {"method": "r²SCAN", "program": "our DFT code", "energy_above_hull_meV_per_atom": 55, "magnetic_order": "none"}, "notes_on_the_results": {"notes": ["At Ca1, a coarser mesh of k-points changes the gradient by 9%.", "The gradient at Pd1 and Pd2 is what is left of large parts that cancel. In our repeats of gradients over 0.3 × 10²¹ V/m² that passed our other checks, our DFT code's and VASP's sizes differed by over a quarter at 3 of 36 sites of Pd and 12 of 55 of Pt.", "At Pd1, Pd2 and Ge, a coarser mesh of k-points may change the gradient by up to a quarter, or by 0.04 × 10²¹ V/m² where it is small.", "Where the asymmetry is near 1, Vzz's sign and axis say little."]}, "run_times": {"this_property": ["Our DFT code, r²SCAN single point with electric field gradients, 2 runs (14 atoms): 15 s (288 k-points) and 32 s (648 k-points) on 16 vCPUs (AMD EPYC)."]}}